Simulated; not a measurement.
{"formula": "Sc4AuGa3", "space_group": "Pmm2", "property": "orbital make-up of the electronic states", "method": {"name": "r²SCAN, with Löwdin's projections of the states", "program": "our DFT code", "known_error": "In our tests on 61 crystals, our DFT code and VASP agreed within 0.05 eV on a centre and 1 point on a share nine times in ten, but another choice of orbitals often changes a share by 10 to 60% of itself, and typically moves a centre by 0.1 eV, or by 0.3 for an early metal's d and 0.7 for a metal's p."}, "notes": ["Our DFT code projects the states on free atoms' orbitals, made orthogonal by Löwdin's method, and our own script averages over energy, so counts and shares are approximate.", "A shell's centre is the mean energy of the middle 80% of its filled states, over all its element's atoms, and its marks are the means around their 10% and 90% points. Its count includes its share of the bonds, so a formally empty shell has one too.", "Energies are from the Fermi level, and states are counted down to −12 eV, or −17 for Sc 3d, Ga 4s and Ga 4p. A shell may have gaps between its marks, so its centre is a mean and needn't be a level. Weight in a distant band can pull a mark far out, and the centre too.", "Densities of states are of both spins, and are converged to about 5%, except beside narrow peaks and in dips. Those at the Fermi level are averaged over about 0.1 eV, so beside a steep edge they take in its tail.", "The rest of the states lies in shells that aren't named, such as most elements' outer s, or in no orbital, as between the atoms. Most metals' empty p shells aren't projected on, so their neighbours' counts and shares take in part of that weight.", "The d shell of Sc is wide enough to take in part of the neighbours' states, so its weight in the filled states and at the Fermi level can be too high.", "These states are calculated without spin–orbit coupling, which would split Au 5d."], "caution": "The crystal's structure or ground state is in some doubt; see the notes after the results.", "values": {"filled_shells": {"Sc 3d": {"electrons_per_atom": 1.8, "centre_eV": -1.71, "lower_mark_eV": -5.6, "upper_mark_eV": -0.2}, "Au 5d": {"electrons_per_atom": 9.5, "centre_eV": -5.45, "lower_mark_eV": -6.0, "upper_mark_eV": -4.6}, "Ga 4s": {"electrons_per_atom": 1.2, "centre_eV": -6.54, "lower_mark_eV": -8.6, "upper_mark_eV": -3.1}, "Ga 4p": {"electrons_per_atom": 2.6, "centre_eV": -2.38, "lower_mark_eV": -6.2, "upper_mark_eV": -0.6}}, "states_at_the_fermi_level_per_eV_per_atom": 0.64, "mean_states_per_eV_per_atom_in_ranges_from_the_fermi_level": {"−1.5 to 0 eV": 0.65, "−0.3 to 0 eV": 0.6, "0 to 0.3 eV": 0.78, "0 to 1.5 eV": 0.79}, "shares_at_the_fermi_level_percent": {"Sc 3d": 71, "Ga 4p": 17, "Au 5d": 2, "Ga 4s": 1, "the rest": 9}, "states_at_the_fermi_level_per_eV_per_atom_of_its_element": {"Sc 3d": 0.92, "Au 5d": 0.081, "Ga 4s": 0.014, "Ga 4p": 0.29}}, "structure": {"cell": {"a": 3.624, "b": 4.158, "c": 10.488}, "sites": [["Sc", "1a", 0, 0, 0], ["Sc", "1b", 0, 0.5, 0.2957], ["Sc", "1c", 0.5, 0, 0.5052], ["Sc", "1d", 0.5, 0.5, 0.7921], ["Au", "1a", 0, 0, 0.7307], ["Ga", "1b", 0, 0.5, 0.5634], ["Ga", "1c", 0.5, 0, 0.2257], ["Ga", "1d", 0.5, 0.5, 0.0708]], "relaxed_in": "r²SCAN", "starting_structure": "a calculated one from the Alexandria database"}, "ground_state": {"method": "r²SCAN", "program": "our DFT code", "energy_above_hull_meV_per_atom": 17, "magnetic_order": "ferromagnetic", "kind_of_order_is_decided_in_this_method": false}, "notes_on_the_results": {"notes": ["Within 1.5 eV of the Fermi level the density of states, per eV and atom and averaged over about 0.1 eV, is highest (0.93) at +0.35 eV. Within 1.5 eV of the Fermi level it is lowest (0.53) at the upper end of that range.", "The remaining notes are on the crystal's structure and ground state.", "The magnetic order is undecided, since the lowest states are too close to rank with confidence. DFT often gives a metal weak moments that the real one lacks, so this one's may not be real."]}, "run_times": {"this_property": ["Our DFT code, r²SCAN single point with density of states, 2 runs (8 atoms, 2,016-point k-mesh for the density of states, spin-polarised): 1.9 min (360 k-points) and 1.9 min (975 k-points) on 16 vCPUs (AMD EPYC)."]}}